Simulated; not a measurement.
{"formula": "CsI", "space_group": "Pm-3m", "property": "relaxed structure and ground state", "method": {"name": "optB88-vdW", "program": "VASP 6.6.1", "in_general": "The crystal is relaxed with density functional theory in VASP, a plane-wave PAW code, using optB88-vdW, a nonlocal van der Waals functional, with spin. DFT starts from a learned potential's guess (PET-MAD or PET-OMat) where that lies near the starting structure, and from the starting structure too where the guess goes far. A few collinear magnetic orders are tried wherever a moment survives, and the relaxation keeps the starting symmetry unless such an order lowers it. All this is at 0 K, for perfectly ordered crystals, without zero-point energy, spin–orbit coupling or a Hubbard U. VASP gives the energies, forces and stresses, and our own optimiser moves the atoms and the cell, with the stress corrected for the finite cutoff.", "caveats": ["Spin–orbit coupling, which is left out, may narrow this gap. In our tests on 207 iodides, pooled over methods from PBE and r²SCAN to hybrids and G₀W₀, it took 0.2 eV off the gap in the median, and up to 0.5."]}, "values": {"volume_Å3_per_atom": 47.0, "density_g_per_cm3": 4.59, "formation_energy_eV_per_atom": -1.675, "band_gap_eV": 3.88, "least_direct_gap_eV": 3.97, "magnetic_order": "none"}, "structure": {"cell": {"a": 4.547}, "sites": [["Cs", "1a", 0, 0, 0], ["I", "1b", 0.5, 0.5, 0.5]], "relaxed_in": "optB88-vdW", "starting_structure": "a measured one from the Crystallography Open Database", "before_relaxation": {"space_group": "Pm-3m", "cell": {"a": 4.567}, "sites": [["Cs", "1a", 0, 0, 0], ["I", "1b", 0.5, 0.5, 0.5]]}}, "measured": ["Measured at an unlisted temperature: a = 4.567 Å (Wyckoff, Crystal Structures, volume 1, 1963; COD 9008790). The relaxed volume is 1.3% smaller."], "notes_on_the_results": {"notes": ["Relaxed CsI: space group Pm-3m, 2 atoms in the primitive cell, 47.00 Å³ per atom, 4.59 g/cm³", "Neighbours: Cs has 8 I at 3.94 Å [CsI₈ cube]. I has 8 Cs at 3.94 Å.", "Formation energy: −1.675 eV per atom, from bcc Cs (space group Im-3m) and solid I₂ (space group Cmce).", "Magnetism: no moments survive from a start with parallel spins.", "Band gap (optB88-vdW): 3.88 eV, indirect, from M to Γ. The least direct gap is 3.97 eV, at Γ. Spin–orbit coupling, which is left out, may narrow this gap. In our tests on 207 iodides, pooled over methods from PBE and r²SCAN to hybrids and G₀W₀, it took 0.2 eV off the gap in the median, and up to 0.5."]}, "run_times": {"this_calculation": ["VASP, optB88-vdW single point (2 atoms, 54 k-points, spin-polarised, light settings): 12 s on 16 vCPUs (AMD EPYC).", "The learned potential PET-OMat, finite-difference Hessian to precondition DFT's relaxation, 2 runs (2 atoms): 6 to 9 s each on 4 vCPUs (AMD EPYC).", "VASP, optB88-vdW relaxation, 2 runs (2 atoms): 37 s (256 k-points, 3 steps) and 52 s (54 k-points, 4 steps) on 16 vCPUs.", "VASP, optB88-vdW single point with band energies (2 atoms, 5×5×5 k-mesh, bands at 71 k-points): 26 s on 16 vCPUs (Intel Xeon).", "Together these used 35 vCPU-minutes."]}}